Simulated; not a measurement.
{"formula": "Li3Au", "space_group": "Fm-3m", "property": "Bader charges", "method": {"name": "r²SCAN, with Bader's analysis of the density", "program": "our DFT code", "known_error": "In our tests on over 100 crystals, our DFT code's and VASP's mean charges of an element differed by 0.01 e in the median, and by about 0.3 e at most, in perchlorates, where our DFT code's match a calculation with all the electrons."}, "notes": ["A Bader charge is not an oxidation state: in a salt it's usually smaller, and in an alloy it also counts how the atoms share the space.", "Our own script averages the atoms' charges, and gives any maximum of the density on a bond between two like atoms of a non-metal or metalloid to those atoms.", "Electrons between the atoms, as in an electride, count as an atom's unless the density has a maximum there.", "The values leave out spin–orbit coupling."], "values": {"mean_charges_e": {"Li": 0.85, "Au": -2.55}, "mean_basin_volumes_Å3": {"Li": 3.7, "Au": 50.0}}, "structure": {"cell": {"a": 6.257}, "sites": [["Li", "4a", 0, 0, 0], ["Li", "8c", 0.25, 0.25, 0.25], ["Au", "4b", 0.5, 0.5, 0.5]], "relaxed_in": "r²SCAN", "starting_structure": "a measured one from the Crystallography Open Database"}, "ground_state": {"method": "r²SCAN", "program": "our DFT code", "energy_above_hull_meV_per_atom": 0, "magnetic_order": "none"}, "run_times": {"this_property": ["Our DFT code, r²SCAN single point with Bader charges (4 atoms, 15×15×15 k-mesh): 4 s on 4 vCPUs (AMD EPYC)."]}}